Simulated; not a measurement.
{"formula": "VWMo6", "space_group": "P4/mmm", "property": "phonon-limited electrical resistivity", "method": {"name": "Harmonic phonons and their coupling to the electrons by linear response in r²SCAN, without spin–orbit coupling, and then the Boltzmann equation, whose result our own script scales to the converged plasma energy", "program": "dft", "known_error": "In our tests it gave 0.35 to 1.6 times the measured resistivities of 37 compounds, and typically 0.85 times."}, "notes": ["Its metals are perfectly ordered here, and a real alloy of them may not be. The resistivity is the ordered model's. Scattering by disorder is left out, and can far outweigh the phonons', so the disordered alloy's may be many times higher.", "The mesh of phonons stands for a supercell 13 Å wide. The electrons' smearing of 0.4 eV, with which the phonons were calculated, can hide a weak charge-density wave. For the sums over the Fermi surface, the phonons and their coupling were interpolated onto a much denser mesh.", "The resistivity that is given without an axis is the inverse of the conductivity's mean over directions, the mean free path is a mean too, and the plasma energy a root mean square.", "Spin–orbit coupling is left out, which may matter with W.", "In our tests on 20 superconductors, λ in r²SCAN was typically 1.5 times the value inferred from experiment."], "values": {"resistivity_300K_microohm_cm": 6.6, "resistivity_by_axis_300K_microohm_cm": {"a": 6.5, "c": 6.8}, "resistivity_rise_300K_percent_per_K": 0.39, "resistivity_77K_microohm_cm": 0.64, "resistivity_of_8nm_wire_along_best_of_three_axes_300K_microohm_cm": 17, "current_weighted_mean_free_path_300K_nm": 14, "drude_lifetime_300K_fs": 15, "electronic_thermal_conductivity_by_wiedemann_franz_300K_W_per_m_K": 110, "plasma_energy_eV": 7.0, "plasma_energy_by_axis_eV": {"a": 7.0, "c": 6.9}, "root_mean_square_fermi_speed_1e6_m_per_s": 0.76, "states_of_both_spins_at_fermi_level_per_eV_per_atom": 0.49, "electron_phonon_coupling_lambda": 0.31, "transport_electron_phonon_coupling": 0.31, "phonon_energy_below_which_half_of_the_transport_coupling_lies_meV": 26, "phonon_energy_below_which_half_of_the_resistivity_at_77K_lies_meV": 23}, "structure": {"cell": {"a": 4.43, "c": 6.265}, "sites": [["V", "1a", 0, 0, 0], ["W", "1d", 0.5, 0.5, 0.5], ["Mo", "1b", 0, 0, 0.5], ["Mo", "1c", 0.5, 0.5, 0], ["Mo", "4i", 0, 0.5, 0.2474]], "relaxed_in": "r²SCAN", "starting_structure": "a calculated one from the Open Quantum Materials Database"}, "ground_state": {"method": "r²SCAN", "program": "dft", "energy_above_hull_meV_per_atom": 2, "magnetic_order": "none"}, "notes_on_the_results": {"notes": ["In μΩ cm, the resistivity is 1207 times the transport coupling, λ_tr, over the square of the plasma energy in eV, times 0.92 for how fully 300 K excites the phonons, and times 0.91 for the rest: the current favours the states that scatter least, and the bands change within kT of the Fermi level. The rise with temperature and the value at 77 K are by Ziman's formula, which at 77 K lay 10 to 80% above the full Boltzmann equation in our tests.", "The wire is a square one along a, the best of three directions at right angles, whose walls scatter every electron diffusely. Wires in other directions may differ: in our two tests on cubic metals, they gave up to 7% more in NiAl, and about twice as much in ReO₃.", "The mean free path isn't scaled to the converged plasma energy, and its convergence with the mesh for the Fermi surface wasn't checked. With an eighth of the points on the mesh for the Fermi surface, the resistivity comes out 1% lower, and the wire's differs by under 1%. The full mesh's density of states is within 3% of the converged one. The phonons' own mesh wasn't refined. At q = (0.5, 0, 0), q = (0.5, 0, 0.5), q = (0.5, 0.5, 0) and q = (0.5, 0.5, 0.5) in the reciprocal axes of the cell that is given, where a distortion would double the primitive cell, the phonons are merely interpolated, so an instability there could be missed."]}, "run_times": {"this_property": ["r²SCAN single point, 2 runs (8 atoms): 5 s (72 k-points) and 11 s (720 k-points) on 4 vCPUs (Intel Xeon).", "r²SCAN relaxation (8 atoms, 294 k-points, 4 steps): 10 s on 4 vCPUs (Intel Xeon).", "r²SCAN relaxation (8 atoms, 720 k-points, 4 steps): 8 s on 16 vCPUs (Intel Xeon).", "r²SCAN DFPT electron–phonon coupling with its ground state, Boltzmann resistivity and Eliashberg equations (8 atoms, 486 k-points, 18-point q-mesh, 9,216-point fine k- and q-mesh): 9.2 min on 60 vCPUs (Intel Xeon).", "Together these used 9.3 vCPU-hours."]}}